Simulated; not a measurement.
{"material": "amorphous SiO₂ on monolayer WSe₂", "family": "amorphous insulators on monolayer channels", "design": {"channel": "WSe2", "host": "Si", "guest": null, "share": 0.3, "nitrogen": 0}, "what": "one periodic stack of amorphous SiO₂ and monolayer WSe₂, with two interfaces", "formula": "W12H8O96Se24Si46", "method": "A stack is periodic, with one perfect trigonal prismatic sheet of 12 formula units between the two faces of a film of the insulator. The film was melted and quenched alone by the learned potential PET-MAD, with every mass set to 25 u, and four hydrogens on each face, which extra anions balance (two H₂O in an oxide). Restraints kept it within 21 Å, the anions apart, and each hydrogen on an anion near its face. That potential, with D3's dispersion, laid the sheet on the film and set the stack's height. Then r²SCAN+rVV10 relaxed its atoms for up to about eight steps at Γ, and r²SCAN at one other k-point lined up the sheet and the film's middle by the potentials at their atoms. The insulator's edges are medians over 6 cells of the glass alone, which PET-MAD quenched and r²SCAN relaxed. They are from PBE0 with 1/ε∞ of exact exchange, in one snapshot of PET-MAD's zero-point and 300 K vibrations. The sheet is cut from the 2H crystal, as r²SCAN+rVV10 relaxes that. Its edges are the free sheet's in HSE06, each moved as spin–orbit coupling moves r²SCAN's. The code is our DFT code, but for the crystal, the spin–orbit shifts and the glass's ε∞, which are VASP's.", "check_against_measurements": {"summary": "This method failed its check, against 20 barriers for holes by photoemission on MoS₂ and WS₂ of one or more layers. A change of insulator was 1.31 eV off (root mean square), where 0.5 was allowed and predicting no change gives 1.28. The values were 1.0 eV off, and the worst, one each of TiO₂ and ZnO, 2.5 eV. Three changes of channel on silica were 0.95 eV off, against 0.57. Six conduction edges by internal photoemission were from 0.4 eV too low to 1.4 eV too high. These figures are from before hydrogen was tethered to the anions in the melt. The channel's gap, which the barrier for electrons subtracts, is unchecked, as are the density, the permittivity and the bonds.", "properties": {}}, "caveats": ["The barriers rest on the dipoles of the film's faces, which the potential and the assumed amount of hydrogen set, and the standard errors leave that out. The potential feels no long-range field, and nothing keeps a film unpolarised. So a stack's barriers are for the film's middle, between faces whose own can differ by 2 eV. An insulator that is grown on a sheet may meet it quite differently, and its screening of the sheet's gap isn't included.", "A stack has a gap if r²SCAN gives it over 0.3 eV at its one k-point. The others are averaged in, and the mean is unsound if they are the majority.", "By our own rule, a cell is partly crystallised if its cations' strongest Bragg peak is over half a perfect crystal's. Glassy ones have 0.15 to 0.4 of it, and some lie between.", "The hybrid's gaps of these glasses can miss those of real films by about 2 eV either way. Silica's is 9.9 eV against a measured 8.9 (Afanas'ev and Stesmans, 2000).", "The quick quench leaves defects in some films, such as molecules of water, or silicon with under four anions."], "against_photoemission": "In this design's estimate for four sheets, against channels of more than one layer, the insulator's conduction edge over the channel's valence edge is 0.70 eV below one group's measured value.", "this_stack": {"electron_barrier_ev": 1.317, "hole_barrier_ev": 6.749, "r2scan_gap_at_one_k_point_ev": 2.274}, "mean_of_all_stacks": {"electron_barrier_ev": 2.394, "hole_barrier_ev": 5.673, "percent_with_a_gap": 93.75}, "partly_crystallised": false, "strongest_bragg_peak_of_the_cations": 0.178, "closest_pair_across_without_hydrogen": {"atoms": "Se–O", "angstrom": 2.99}, "hydrogens_on_no_anion": 0, "quench_ps": 13.8, "structure_from_learned_potential": {"lattice_angstrom": [[11.424, 0.0, 0.0], [-5.712, 9.894, 0.0], [0.0, 0.0, 27.224]], "sites_fractional": [["W", 0.1579, 0.6414, 0.0691], ["Se", 0.8245, 0.3081, 0.0077], ["Se", 0.8235, 0.3071, 0.1298], ["W", 0.3229, 0.9732, 0.0681], ["Se", 0.9911, 0.6407, 0.008], ["Se", 0.9913, 0.6405, 0.1299], ["W", 0.1573, 0.1403, 0.0681], ["Se", 0.824, 0.8067, 0.0081], ["Se", 0.8245, 0.8081, 0.1302], ["W", 0.3251, 0.4738, 0.0697], ["Se", 0.9904, 0.1413, 0.0075], ["Se", 0.9911, 0.141, 0.1296], ["W", 0.4911, 0.8077, 0.0688], ["Se", 0.1592, 0.4745, 0.0091], ["Se", 0.158, 0.4742, 0.1304], ["W", 0.4892, 0.3076, 0.0686], ["Se", 0.1563, 0.9729, 0.0072], ["Se", 0.1579, 0.9748, 0.1298], ["W", 0.6576, 0.641, 0.0695], ["Se", 0.3239, 0.3085, 0.0073], ["Se", 0.3226, 0.3059, 0.1296], ["W", 0.8238, 0.974, 0.0687], ["Se", 0.4911, 0.6402, 0.0083], ["Se", 0.4909, 0.641, 0.1306], ["W", 0.6573, 0.1408, 0.0685], ["Se", 0.3242, 0.8069, 0.0075], ["Se", 0.3249, 0.8084, 0.1298], ["W", 0.8246, 0.4741, 0.0692], ["Se", 0.4904, 0.1413, 0.0072], ["Se", 0.4886, 0.1405, 0.1284], ["W", 0.9911, 0.8073, 0.069], ["Se", 0.6582, 0.4742, 0.0087], ["Se", 0.6561, 0.4733, 0.1302], ["W", 0.9903, 0.3076, 0.0691], ["Se", 0.6576, 0.9742, 0.0074], ["Se", 0.6577, 0.9746, 0.1296], ["Si", 0.9445, 0.6122, 0.7142], ["O", 0.2344, 0.9918, 0.4215], ["O", 0.513, 0.9496, 0.2866], ["Si", 0.2053, 0.589, 0.2924], ["O", 0.8495, 0.5833, 0.4211], ["O", 0.3733, 0.2525, 0.6553], ["O", 0.8028, 0.2487, 0.5837], ["O", 0.0958, 0.0258, 0.5532], ["O", 0.0276, 0.5007, 0.4167], ["Si", 0.0935, 0.166, 0.5585], ["Si", 0.3724, 0.9036, 0.3151], ["O", 0.2923, 0.5707, 0.2513], ["O", 0.6697, 0.0134, 0.5361], ["Si", 0.4795, 0.0506, 0.8217], ["Si", 0.9342, 0.9471, 0.7237], ["Si", 0.3785, 0.4624, 0.438], ["Si", 0.6471, 0.09, 0.272], ["Si", 0.0753, 0.8811, 0.5691], ["Si", 0.0893, 0.6556, 0.5301], ["O", 0.742, 0.3094, 0.7777], ["Si", 0.3633, 0.357, 0.6169], ["O", 0.0878, 0.7451, 0.7003], ["O", 0.3468, 0.8118, 0.5851], ["O", 0.5064, 0.5079, 0.4028], ["O", 0.2988, 0.2231, 0.2774], ["O", 0.2163, 0.6731, 0.8598], ["O", 0.3512, 0.9195, 0.8443], ["Si", 0.4332, 0.3709, 0.2626], ["O", 0.949, 0.8786, 0.7727], ["O", 0.2813, 0.743, 0.3137], ["O", 0.9596, 0.6575, 0.3331], ["O", 0.7063, 0.0574, 0.7465], ["O", 0.4027, 0.8853, 0.6789], ["Si", 0.4134, 0.0206, 0.7106], ["O", 0.6438, 0.4056, 0.3506], ["O", 0.6928, 0.5949, 0.5289], ["Si", 0.1476, 0.5377, 0.6188], ["O", 0.2182, 0.2763, 0.5912], ["O", 0.443, 0.7012, 0.7098], ["O", 0.0512, 0.066, 0.4303], ["O", 0.7677, 0.3411, 0.4521], ["O", 0.5243, 0.1563, 0.6858], ["O", 0.9471, 0.4711, 0.7198], ["O", 0.524, 0.6036, 0.8262], ["O", 0.2063, 0.1201, 0.899], ["Si", 0.0982, 0.9805, 0.3969], ["Si", 0.5403, 0.4689, 0.5206], ["Si", 0.9137, 0.2349, 0.6163], ["O", 0.2825, 0.5255, 0.4241], ["O", 0.7824, 0.9017, 0.7015], ["O", 0.0905, 0.7937, 0.8204], ["O", 0.6779, 0.6487, 0.6198], ["O", 0.0418, 0.3811, 0.6295], ["Si", 0.5036, 0.2861, 0.6885], ["O", 0.476, 0.4055, 0.574], ["Si", 0.6897, 0.5736, 0.6674], ["Si", 0.1311, 0.5108, 0.8518], ["O", 0.5505, 0.3243, 0.2587], ["O", 0.6301, 0.4122, 0.6632], ["O", 0.3922, 0.1697, 0.3573], ["O", 0.3576, 0.4754, 0.7508], ["O", 0.6341, 0.0861, 0.8337], ["O", 0.7306, 0.6593, 0.3553], ["Si", 0.4491, 0.562, 0.7049], ["O", 0.2964, 0.9808, 0.2905], ["O", 0.0731, 0.6039, 0.5878], ["Si", 0.7631, 0.7112, 0.5698], ["Si", 0.9455, 0.5967, 0.2783], ["O", 0.4863, 0.3071, 0.7464], ["Si", 0.9366, 0.7518, 0.8031], ["O", 0.5406, 0.063, 0.6048], ["O", 0.9685, 0.8328, 0.3962], ["Si", 0.6661, 0.3475, 0.2991], ["O", 0.9564, 0.5487, 0.5015], ["O", 0.4873, 0.48, 0.3088], ["O", 0.7762, 0.068, 0.2691], ["Si", 0.3396, 0.6914, 0.5488], ["O", 0.2269, 0.6641, 0.508], ["O", 0.9199, 0.7692, 0.5807], ["O", 0.4689, 0.1826, 0.8326], ["O", 0.9096, 0.2532, 0.7902], ["O", 0.847, 0.6265, 0.6757], ["Si", 0.1321, 0.8909, 0.675], ["O", 0.8065, 0.4554, 0.2735], ["Si", 0.9105, 0.3946, 0.7737], ["Si", 0.3882, 0.0663, 0.3994], ["O", 0.208, 0.6163, 0.6716], ["Si", 0.8755, 0.683, 0.3754], ["O", 0.5828, 0.8618, 0.6157], ["Si", 0.4702, 0.9075, 0.62], ["O", 0.0225, 0.5008, 0.8109], ["O", 0.3712, 0.3393, 0.8249], ["O", 0.9599, 0.1403, 0.5883], ["Si", 0.279, 0.1047, 0.3138], ["O", 0.2434, 0.4725, 0.8344], ["O", 0.2687, 0.747, 0.7639], ["O", 0.639, 0.5888, 0.908], ["O", 0.404, 0.438, 0.2179], ["O", 0.4924, 0.7477, 0.5302], ["O", 0.558, 0.371, 0.4826], ["O", 0.8106, 0.7072, 0.8405], ["O", 0.3876, 0.4818, 0.6537], ["Si", 0.1196, 0.2207, 0.4466], ["O", 0.6651, 0.2079, 0.3103], ["O", 0.2629, 0.9945, 0.7076], ["O", 0.6049, 0.2039, 0.5254], ["O", 0.1597, 0.4854, 0.3394], ["O", 0.9409, 0.7016, 0.2386], ["O", 0.6339, 0.1412, 0.2176], ["O", 0.1175, 0.8095, 0.5272], ["O", 0.0678, 0.57, 0.2668], ["O", 0.4607, 0.0137, 0.7641], ["O", 0.0917, 0.2259, 0.505], ["Si", 0.1333, 0.4551, 0.3973], ["O", 0.8303, 0.1549, 0.6647], ["Si", 0.6277, 0.8658, 0.5572], ["O", 0.0604, 0.2957, 0.4128], ["O", 0.0199, 0.9336, 0.68], ["Si", 0.3737, 0.4785, 0.8099], ["O", 0.5089, 0.1475, 0.4374], ["Si", 0.2275, 0.7822, 0.82], ["Si", 0.7426, 0.1666, 0.7898], ["Si", 0.8179, 0.0597, 0.7096], ["Si", 0.9008, 0.4907, 0.4467], ["O", 0.2749, 0.5591, 0.5846], ["O", 0.4379, 0.508, 0.4935], ["Si", 0.6525, 0.5908, 0.8489], ["Si", 0.6582, 0.1354, 0.5623], ["Si", 0.5892, 0.5137, 0.3543], ["O", 0.2822, 0.2985, 0.4377], ["O", 0.6047, 0.5966, 0.7106], ["Si", 0.6132, 0.2685, 0.4721], ["O", 0.8897, 0.6226, 0.7678], ["O", 0.7512, 0.8401, 0.5525], ["O", 0.1318, 0.0365, 0.3405], ["O", 0.4073, 0.9509, 0.3722], ["Si", 0.3148, 0.7225, 0.71], ["O", 0.633, 0.4511, 0.825], ["O", 0.0457, 0.4228, 0.898], ["O", 0.1671, 0.8994, 0.6178], ["Si", 0.4962, 0.3199, 0.8057], ["O", 0.9691, 0.1031, 0.7322], ["H", 0.3348, 0.5153, 0.2403], ["H", 0.0199, 0.7901, 0.2386], ["H", 0.5886, 0.1936, 0.2181], ["H", 0.7864, 0.0162, 0.2948], ["H", 0.5512, 0.5592, 0.9219], ["H", 0.2426, 0.0625, 0.8911], ["H", 0.0916, 0.4286, 0.9286], ["H", 0.2477, 0.1924, 0.8753]]}, "structure_after_r2scan": {"lattice_angstrom": [[11.424, 0.0, 0.0], [-5.712, 9.894, 0.0], [0.0, 0.0, 27.224]], "sites_fractional": [["W", 0.1564, 0.6063, 0.066], ["Se", 0.8227, 0.2724, 0.0045], ["Se", 0.8231, 0.2724, 0.1273], ["W", 0.3215, 0.9377, 0.0654], ["Se", 0.989, 0.6052, 0.0045], ["Se", 0.9896, 0.6053, 0.1272], ["W", 0.1562, 0.106, 0.0656], ["Se", 0.8224, 0.7721, 0.0046], ["Se", 0.8225, 0.7724, 0.1275], ["W", 0.3235, 0.4378, 0.0666], ["Se", 0.9887, 0.1054, 0.0045], ["Se", 0.9895, 0.1053, 0.1273], ["W", 0.4892, 0.7731, 0.0658], ["Se", 0.157, 0.4387, 0.006], ["Se", 0.1566, 0.4388, 0.1277], ["W", 0.4882, 0.2726, 0.0659], ["Se", 0.1551, 0.9385, 0.0042], ["Se", 0.1556, 0.9388, 0.127], ["W", 0.6563, 0.6057, 0.0662], ["Se", 0.3228, 0.2725, 0.0042], ["Se", 0.3218, 0.2713, 0.1278], ["W", 0.8223, 0.9386, 0.0659], ["Se", 0.4889, 0.6056, 0.0054], ["Se", 0.4894, 0.6064, 0.1275], ["W", 0.6566, 0.106, 0.0658], ["Se", 0.3223, 0.7719, 0.0042], ["Se", 0.3227, 0.7726, 0.1275], ["W", 0.8227, 0.4385, 0.0661], ["Se", 0.4891, 0.1058, 0.0045], ["Se", 0.4876, 0.1049, 0.1262], ["W", 0.9886, 0.7717, 0.0659], ["Se", 0.6563, 0.4384, 0.0051], ["Se", 0.6555, 0.4386, 0.1278], ["W", 0.9886, 0.2717, 0.0661], ["Se", 0.6561, 0.9393, 0.0044], ["Se", 0.6559, 0.9393, 0.1273], ["Si", 0.948, 0.6262, 0.7156], ["O", 0.2344, 0.9964, 0.4233], ["O", 0.5074, 0.9492, 0.2867], ["Si", 0.2036, 0.5978, 0.2932], ["O", 0.8475, 0.5869, 0.42], ["O", 0.3778, 0.264, 0.6552], ["O", 0.8035, 0.262, 0.5846], ["O", 0.0967, 0.0374, 0.5547], ["O", 0.0275, 0.5046, 0.4197], ["Si", 0.0962, 0.1787, 0.5589], ["Si", 0.3704, 0.909, 0.3164], ["O", 0.3018, 0.5867, 0.2559], ["O", 0.6719, 0.0258, 0.5379], ["Si", 0.4827, 0.0627, 0.8233], ["Si", 0.9385, 0.961, 0.7248], ["Si", 0.3786, 0.4707, 0.4377], ["Si", 0.6471, 0.0899, 0.2767], ["Si", 0.0779, 0.8929, 0.5695], ["Si", 0.0918, 0.6681, 0.5302], ["O", 0.7454, 0.3229, 0.7774], ["Si", 0.366, 0.3689, 0.6175], ["O", 0.0912, 0.7591, 0.701], ["O", 0.3497, 0.8223, 0.5869], ["O", 0.5084, 0.5171, 0.4038], ["O", 0.2958, 0.2301, 0.2798], ["O", 0.2172, 0.6837, 0.8613], ["O", 0.3572, 0.9298, 0.8454], ["Si", 0.4283, 0.3777, 0.2632], ["O", 0.9546, 0.8925, 0.7732], ["O", 0.2734, 0.7491, 0.3173], ["O", 0.9564, 0.6638, 0.3315], ["O", 0.7087, 0.0712, 0.7463], ["O", 0.4052, 0.8978, 0.6802], ["Si", 0.4171, 0.034, 0.7119], ["O", 0.641, 0.4116, 0.3509], ["O", 0.6922, 0.6081, 0.5288], ["Si", 0.1491, 0.5508, 0.6197], ["O", 0.2201, 0.2875, 0.5924], ["O", 0.4444, 0.713, 0.7097], ["O", 0.0533, 0.0712, 0.433], ["O", 0.7683, 0.3494, 0.4554], ["O", 0.5289, 0.169, 0.6869], ["O", 0.9504, 0.4848, 0.7203], ["O", 0.5283, 0.6171, 0.8278], ["O", 0.1758, 0.0702, 0.8721], ["Si", 0.098, 0.9847, 0.3985], ["Si", 0.5403, 0.4806, 0.5204], ["Si", 0.9153, 0.2484, 0.6166], ["O", 0.2808, 0.5315, 0.4239], ["O", 0.7863, 0.915, 0.7026], ["O", 0.0935, 0.8045, 0.8212], ["O", 0.682, 0.6605, 0.6202], ["O", 0.0424, 0.3944, 0.6306], ["Si", 0.5068, 0.2981, 0.6893], ["O", 0.4782, 0.4188, 0.5744], ["Si", 0.6931, 0.5863, 0.6683], ["Si", 0.1333, 0.5218, 0.8529], ["O", 0.5472, 0.3338, 0.2593], ["O", 0.6336, 0.425, 0.6643], ["O", 0.3898, 0.1776, 0.3597], ["O", 0.3623, 0.4893, 0.7522], ["O", 0.6381, 0.0982, 0.834], ["O", 0.7295, 0.6666, 0.3555], ["Si", 0.4518, 0.5743, 0.7059], ["O", 0.2974, 0.9897, 0.2927], ["O", 0.0751, 0.6164, 0.5881], ["Si", 0.7653, 0.7229, 0.5699], ["Si", 0.9405, 0.5971, 0.2771], ["O", 0.486, 0.317, 0.7468], ["Si", 0.9408, 0.7663, 0.8048], ["O", 0.5425, 0.0743, 0.6065], ["O", 0.9687, 0.8363, 0.3979], ["Si", 0.6597, 0.3495, 0.2992], ["O", 0.9577, 0.564, 0.5018], ["O", 0.4838, 0.4872, 0.3098], ["O", 0.7762, 0.072, 0.2872], ["Si", 0.3422, 0.7027, 0.55], ["O", 0.23, 0.6758, 0.5091], ["O", 0.9223, 0.7793, 0.5802], ["O", 0.4769, 0.1973, 0.8329], ["O", 0.9117, 0.265, 0.7904], ["O", 0.8505, 0.6403, 0.6769], ["Si", 0.1354, 0.9047, 0.6758], ["O", 0.8058, 0.4513, 0.276], ["Si", 0.9141, 0.4071, 0.7741], ["Si", 0.3882, 0.0732, 0.4004], ["O", 0.2092, 0.6292, 0.6724], ["Si", 0.8748, 0.6888, 0.3744], ["O", 0.5861, 0.874, 0.6173], ["Si", 0.473, 0.9189, 0.6217], ["O", 0.0274, 0.5135, 0.8105], ["O", 0.3757, 0.3526, 0.8259], ["O", 0.9626, 0.1554, 0.5883], ["Si", 0.2779, 0.1121, 0.3154], ["O", 0.2472, 0.4866, 0.8347], ["O", 0.2708, 0.759, 0.7651], ["O", 0.6395, 0.5809, 0.9083], ["O", 0.3933, 0.4412, 0.2192], ["O", 0.4955, 0.759, 0.532], ["O", 0.5585, 0.3811, 0.4837], ["O", 0.8127, 0.7205, 0.8408], ["O", 0.3903, 0.4928, 0.6548], ["Si", 0.1215, 0.2275, 0.4468], ["O", 0.65, 0.2068, 0.312], ["O", 0.267, 0.0087, 0.7077], ["O", 0.6015, 0.2131, 0.5271], ["O", 0.1516, 0.4908, 0.3397], ["O", 0.9227, 0.6909, 0.2364], ["O", 0.6545, 0.1386, 0.2202], ["O", 0.1228, 0.8233, 0.5279], ["O", 0.0684, 0.5791, 0.266], ["O", 0.4631, 0.0266, 0.7652], ["O", 0.0961, 0.2378, 0.5054], ["Si", 0.1309, 0.4599, 0.3972], ["O", 0.833, 0.1667, 0.6649], ["Si", 0.6306, 0.8783, 0.5587], ["O", 0.0609, 0.3006, 0.4129], ["O", 0.0237, 0.9483, 0.6806], ["Si", 0.3783, 0.492, 0.8116], ["O", 0.5081, 0.155, 0.4392], ["Si", 0.2305, 0.7945, 0.8222], ["Si", 0.7448, 0.1797, 0.7902], ["Si", 0.8212, 0.0729, 0.7102], ["Si", 0.9004, 0.4987, 0.4474], ["O", 0.2763, 0.5702, 0.5859], ["O", 0.4364, 0.5176, 0.4937], ["Si", 0.6555, 0.6009, 0.8501], ["Si", 0.6586, 0.1475, 0.5636], ["Si", 0.588, 0.5205, 0.3541], ["O", 0.2842, 0.3063, 0.4382], ["O", 0.6082, 0.6105, 0.711], ["Si", 0.612, 0.2773, 0.4732], ["O", 0.8936, 0.6374, 0.7688], ["O", 0.7545, 0.8534, 0.554], ["O", 0.131, 0.0426, 0.3428], ["O", 0.41, 0.9599, 0.3734], ["Si", 0.3161, 0.7343, 0.7113], ["O", 0.6381, 0.4657, 0.8228], ["O", 0.0431, 0.4296, 0.897], ["O", 0.1688, 0.9107, 0.6185], ["Si", 0.4994, 0.3326, 0.8064], ["O", 0.9725, 0.1168, 0.7325], ["H", 0.3343, 0.525, 0.2415], ["H", 0.0018, 0.774, 0.2272], ["H", 0.5924, 0.1693, 0.2117], ["H", 0.7618, 0.9819, 0.2892], ["H", 0.5768, 0.5947, 0.9278], ["H", 0.1945, 0.0496, 0.9046], ["H", 0.0821, 0.4214, 0.9277], ["H", 0.2285, 0.1674, 0.87]]}, "definitions": "The barrier for holes is the channel's valence edge less the insulator's, and that for electrons is the insulator's conduction edge less the channel's. By our own rule, the glass's valence edge passes over one filled level for every 20 anions, which in oxides usually puts it 0.2 to 0.7 eV under the highest, and with nitrogen can put it further. Its conduction edge passes over up to as many empty levels that are spread over fewer than ten atoms.", "run_times": ["r²SCAN and HSE06 on the channel in our DFT code, 2 runs (3 to 12 atoms): 24 to 45 s each on 16 vCPUs (AMD EPYC, Intel Xeon).", "melt, quench and vibrations of the glass with PET-MAD, 6 runs (117 atoms): 2,438 to 2,602 s each on 4 vCPUs (AMD EPYC).", "r²SCAN relaxation of the glass in our DFT code, 6 runs (117 atoms): 114 to 294 s each on 16 vCPUs (AMD EPYC, Intel Xeon).", "levels of the glass in our DFT code, once with HSE06 and twice with dielectric-dependent PBE0, 6 runs (117 atoms): 205 to 374 s each on 16 vCPUs (AMD EPYC, Intel Xeon).", "melt and quench of the film with PET-MAD, 16 runs (150 atoms): 1,723 to 2,804 s each on 4 vCPUs (AMD EPYC).", "relaxation of the sheet on the film with PET-MAD and D3, 16 runs (186 atoms): 330 to 785 s each on 4 vCPUs (AMD EPYC).", "r²SCAN+rVV10 relaxation of the stack in our DFT code, 16 runs (186 atoms): 70 to 357 s each on 16 vCPUs (AMD EPYC, Intel Xeon)."]}